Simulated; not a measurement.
{"formula": "CuMgF6", "space_group": "R-3", "property": "magnetic ground state among collinear orders", "method": {"name": "r²SCAN", "program": "dft", "known_error": "On insulators without a U in our tests, it told rightly whether a magnet has a net moment or is an antiferromagnet in 124 of 135, missed measured ordered moments by 0.4 μB on average, and gave an order to 9 of 22 that really have none. Its competing phases and elements may have used any of our builds. Put on one zero, their energies agreed within 0.13 meV per atom in nine of ten, but about one magnetic run in fifty ended in another state."}, "notes": ["The moments are spins alone, and a site's is that within a sphere whose radius is about 0.4 of its atom's shortest bond."], "caution": "Some of these results are doubtful; see the notes after them.", "structure": {"cell": {"a": 4.874, "c": 13.169}, "sites": [["Cu", "3a", 0, 0, 0], ["Mg", "3b", 0, 0, 0.5], ["F", "18f", 0.0201, 0.3714, 0.7469]], "relaxed_in": "r²SCAN", "starting_structure": "a calculated one from the Alexandria database"}, "values": {"magnetic_order": "antiferromagnetic", "kind_of_order_is_decided_in_this_method": true, "net_moment_μB_per_formula_unit": 0.0, "site_moments_μB": {"Cu": [0.6, -0.6], "F": [0.19, -0.19, 0.0]}, "list_of_orders_from_another_structure_or_filling": [{"order": "the ground state's order (spins opposed in all of the Cu–Cu pairs at 4.80 Å, none at 4.83 Å and all at 5.12 Å)", "energy_meV_per_magnetic_atom": -4.5}, {"order": "spins opposed in none of the Cu–Cu pairs at 4.80 Å, all at 4.83 Å and all at 5.12 Å", "energy_meV_per_magnetic_atom": -3.6}, {"order": "spins opposed in all of the Cu–Cu pairs at 4.80 Å, all at 4.83 Å and none at 5.12 Å", "energy_meV_per_magnetic_atom": -1.8}, {"order": "spins opposed in none of the Cu–Cu pairs at 4.80 Å, all at 4.83 Å and none at 5.12 Å", "energy_meV_per_magnetic_atom": -0.2}, {"order": "parallel spins", "energy_meV_per_magnetic_atom": 0}]}, "ground_state": {"method": "r²SCAN", "program": "dft", "energy_above_hull_meV_per_atom": 86}, "notes_on_the_results": {"notes": ["By their coarse meshes of k-points, the list's energies can be several meV off.", "The runs in the list of orders had another structure, spin state or filling of the orbitals than the ground state, so their energies don't measure the coupling of its spins.", "Spins are opposed in 2/3 of the Cu–Cu pairs at 4.87 Å and in 2/3 at 5.21 Å. The spins form alternating (012) layers, 3.6 Å apart.", "This is the lowest state found from 13 collinear starts. The list's distances and energies, per Cu, are from rougher runs with fewer k-points, on one structure close to the final one. With the two compared states relaxed and with the full k-points, this state lies 4.5 meV per Cu below parallel spins.", "Parallel spins gain 91 meV per Cu on leaving the crystal's symmetry, under which the electrons share a degenerate level's orbitals equally. That comes from filling some of those orbitals rather than others, together with the distortion, and mostly from the filling if the atoms hardly move. The comparison of the orders allows for it.", "A distortion to a lower symmetry strains the crystal by up to 3.0% and shifts atoms by up to 0.04 Å, which is averaged out in the structure that is given. Before that averaging, Cu has 6 F (2 at 1.78, 2 at 1.79 and 2 at 1.90 Å).", "Without a U, the gap in r²SCAN of a compound with moments on an open d shell can be several times too narrow."]}}